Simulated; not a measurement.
{"formula": "RbBr", "space_group": "Fm-3m", "property": "sound speeds, the Debye temperature, and rough estimates of the thermal conductivity", "method": {"name": "Christoffel's equation for sound, starting from the crystal as relaxed in vdW-DF2", "program": "VASP 6.6.1", "run_in": "vdW-DF2", "by_quantity": ["Debye temperature, longitudinal speed of sound, transverse speed of sound: vdW-DF2, from the elastic constants"], "in_general": "The elastic constants, from strained cells in the ground state's own method, give the speeds and the Debye temperature. Cahill's model gives the conductivity of a glass, and Slack's formula a rough one for the crystal, with no scattering calculated and the anharmonicity guessed from Poisson's ratio. In our test on 51 measured crystals, with r²SCAN's elastic constants, Slack's was typically off by a factor of 2.6, either way. The ground state's own program gives the stresses. Our own scripts fit the elastic constants to them, and apply the published formulas."}, "structure": {"cell": {"a": 7.005}, "sites": [["Rb", "4a", 0, 0, 0], ["Br", "4b", 0.5, 0.5, 0.5]], "relaxed_in": "vdW-DF2", "starting_structure": "a measured one from the Crystallography Open Database"}, "values": {"longitudinal_sound_speed_of_a_polycrystal_in_km/s": 2.73, "shear_sound_speed_of_a_polycrystal_in_km/s": 1.49, "Debye_mean_of_the_sound_speeds_in_km/s": 1.57, "highest_sound_speed_in_any_direction_in_km/s": 3.36, "lowest_sound_speed_in_any_direction_in_km/s": 1.09, "acoustic_impedance_of_a_polycrystal_in_MRayl": 8.7, "Debye_temperature_from_the_elastic_constants_in_K": 133, "least_lattice_thermal_conductivity_at_300_K_by_Cahill's_model_in_W/(m_K)": 0.26, "lattice_thermal_conductivity_at_300_K_by_Slack's_formula_in_W/(m_K)": 1.6}, "notes_on_the_results": {"notes": ["Sound, from the elastic constants by VASP's vdW-DF2: in a polycrystal 2.73 km/s lengthwise and 1.49 in shear, from a bulk modulus of 14.4 GPa, a shear modulus of 7.1 GPa and a density of 3.20 g/cm³. Its acoustic impedance is 8.7 MRayl.", "The three waves' speeds in km/s are 3.36, 1.09 and 1.09 along a. Over all directions they range from 1.09 to 3.36.", "Debye temperature: 133 K, from a mean speed of 1.57 km/s, which is over the single crystal's directions and weights the slowest waves most.", "Cahill's model gives 0.26 W/(m K) at 300 K for the conductivity that its lattice would have as a glass, which is roughly the least that it could have.", "Slack's formula gives 1.6 W/(m K) at 300 K, for 2 atoms in the primitive cell and a Grüneisen parameter of 1.70, which is only guessed from Poisson's ratio, 0.29. No scattering of phonons was calculated."]}, "run_times": {"this_calculation": ["The learned potential PET-OMat, finite-difference Hessian to precondition DFT's relaxation, 2 runs (2 atoms): 1 s each on 4 vCPUs (AMD EPYC).", "VASP, vdW-DF2 relaxation in a fixed cell for the elastic constants, 2 runs (2 atoms, 6×6×6 k-mesh, 1 step): 21 to 28 s each on 16 vCPUs (AMD EPYC).", "Together these used 13 vCPU-minutes."]}}